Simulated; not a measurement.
{"formula": "Bi2MnSbO8", "space_group": "Cmmm", "property": "Mössbauer parameters", "of": {"nucleus": "121Sb"}, "method": {"name": "r²SCAN", "program": "dft", "known_error": "In our tests its isomer shifts missed 16 measured ones by 0.5 mm/s on average, and its quadrupole couplings missed 83 measured ones of various elements, three of them Sb's, by 10% in the median."}, "notes": ["The parameters are for atoms at rest. Velocities are for the γ ray of 37.13 keV. They are calculated without the U, on the structure and in the magnetic order that r²SCAN+U gave. The coupling is eQVzz, for the ground level's tabulated quadrupole moment Q of −543 mb (Stone, IAEA, INDC(NDS)-0833, 2021).", "The hyperfine field rests on the calculated magnetic order, leaves out its orbital and dipolar parts, and isn't given as a value. At Sb in Pd₂MnSb it was 15% too large (Phys. Rev. C 13, OSTI 7362589).", "The isomer shift is against InSb, from the density at the nucleus by a straight line that is fitted to the measured shifts of 16 sites. In our tests that line put InSb itself at +0.47 mm/s, and not at zero. How well it ranks similar crystals hasn't been tested.", "Spin–orbit coupling is left out, which can move the gradients at and beside Bi and Sb. In our tests it moved some heavy elements' by next to nothing, and Bi's in Bi₂Se₃ by over half.", "The gradients are those of the magnetic state, whose order, uneven filling of the orbitals or slight distortion can give a site a gradient or an asymmetry that the structure's symmetry forbids.", "The remaining notes are on the crystal's structure and ground state.", "r²SCAN+U can choose the wrong magnetic order, or give one to a crystal that really has none."], "caution": "The crystal's structure or ground state is in some doubt; see the notes after the results.", "values": {"sites": {"Sb": {"isomer_shift_mm_per_s": 7.38, "quadrupole_coupling_mm_per_s": 2.26, "Vzz_1e21_V_per_m2": -5.15, "asymmetry": 0.63, "Vzz_axis": "along c", "contact_hyperfine_field_T": null}}}, "structure": {"cell": {"a": 6.778, "b": 6.911, "c": 6.72}, "sites": [["Bi", "4k", 0, 0, 0.2461], ["Mn", "2b", 0.5, 0, 0], ["Sb", "2c", 0.5, 0, 0.5], ["O", "4g", 0.2146, 0, 0], ["O", "4h", 0.2066, 0, 0.5], ["O", "8n", 0, 0.3182, 0.266]], "relaxed_in": "r²SCAN+U (U = 1.7 eV on Mn)", "starting_structure": "a calculated one from the Alexandria database"}, "ground_state": {"method": "r²SCAN+U", "program": "dft", "energy_above_hull_meV_per_atom": 156, "magnetic_order": "antiferromagnetic", "kind_of_order_is_decided_in_this_method": false}, "notes_on_the_results": {"notes": ["At Sb the calculation gives a contact hyperfine field of size 17.9 T.", "By Löwdin's projections, Sb's valence shell holds 1.03 s and 1.77 p electrons, of which the p orbital along the axis of Vzz holds 0.59 electrons, and the two across it 0.59 each on average. These counts move charge from anions to cations, so they compare only between sites with like neighbours, and to about 0.03 electron. In our tests an imbalance of under 0.2 electron followed the gradient poorly. In a few test crystals an s electron was worth about −19 mm/s of shift, and a p electron +1.", "The remaining notes are on the crystal's structure and ground state.", "The electrons with a U may settle in several states, and this is the lowest that a search found in this cell.", "The crystal comes out as a metal with its U, which suits insulators: a U favours moments, and an order of charges or orbitals that would open a gap can be missed."]}, "run_times": {"this_property": ["r²SCAN single point (24 atoms, 36 k-points, spin-polarised): 56 s on 4 vCPUs (AMD EPYC).", "r²SCAN single point, 2 runs (24 atoms, 300 k-points, spin-polarised): 58 to 63 s each on 16 vCPUs (AMD EPYC).", "r²SCAN single point with electric field gradients, 2 runs (24 atoms, spin-polarised): 55 s (300 k-points) and 1.7 min (588 k-points) on 16 vCPUs (AMD EPYC).", "Together these used 78 vCPU-minutes."]}}